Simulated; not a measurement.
{"formula": "Al2SbP", "space_group": "P-4m2", "property": "phonon spectrum", "method": {"name": "harmonic phonons by finite displacements in r²SCAN+rVV10", "program": "The DFT code for the forces and phonopy 4.13 for the interpolation, with our own scripts for the force constants and sums", "known_error": "In our tests of r²SCAN on insulators without moments, the highest optical frequency at Γ, without any longitudinal shift, was typically 1.3% from the measured one (91 crystals) and the entropy at 298 K 1.2% (62), with nine in ten within about 6 and 4%, but one soft polar mode was 30% too low."}, "notes": ["The force constants are from frozen waves at 10 distinct wavevectors, on a superlattice that is at least 16 Å across.", "The LO–TO splitting is from Born charges and ε∞ found by perturbation theory with r²SCAN.", "The optical frequencies at Γ are without the shift of the longitudinal modes.", "The sums over the modes are given whether or not the crystal survives to each temperature, and leave out anharmonicity and thermal expansion.", "An instability between the calculated wavevectors could be missed, as could a weak one to a uniform strain.", "The Debye temperature is that of a Debye spectrum with the same mean frequency, and can lie far from the usual one, which rests on the sound waves.", "The dispersion's lines are in the reciprocal axes of the conventional cell, and run from Γ up to the wave that doubles the primitive cell. A point with * is interpolated, which is least sure for the lowest branches, and can make a real mode imaginary. At ζ = 0 the longitudinal modes have their shift for that direction.", "The values leave out spin–orbit coupling.", "The remaining notes are on the crystal's structure and ground state.", "Without spin–orbit coupling, a narrow gap in r²SCAN+rVV10 of a compound of Sb, Te, Hg or Tl can be too wide as well as too narrow.", "With spin–orbit coupling a gap in r²SCAN+rVV10 is usually too narrow, so it needn't be nearer the real one than the gap without."], "values": {"has_imaginary_modes": false, "highest_frequency_cm-1": 426, "optical_frequencies_at_gamma_cm-1": [104, 104, 241, 325, 325, 375, 383, 389, 389], "highest_longitudinal_frequency_at_gamma_cm-1": 426, "frequencies_at_zone_boundary_cm-1": {"R": [57, 64, 77, 93, 216, 270, 335, 354, 359, 364, 376, 386], "Z": [65, 65, 110, 110, 121, 202, 323, 323, 372, 381, 381, 424], "X": [67, 110, 116, 116, 195, 241, 329, 332, 332, 378, 380, 389], "M": [80, 91, 91, 130, 257, 257, 323, 356, 356, 361, 367, 389], "A": [109, 109, 110, 178, 248, 248, 319, 332, 337, 363, 363, 363]}, "dispersion_cm-1": {"(ζ, 0, 0)": {"ζ = 0": [0, 0, 0, 104, 104, 241, 325, 327, 375, 383, 389, 426], "ζ = 1/8*": [25, 36, 59, 107, 125, 237, 325, 327, 367, 380, 388, 423], "ζ = 1/4*": [46, 71, 98, 112, 166, 231, 325, 326, 352, 378, 384, 413], "ζ = 3/8*": [61, 97, 115, 115, 191, 235, 323, 328, 343, 379, 380, 398], "ζ = 1/2": [67, 110, 116, 116, 195, 241, 329, 332, 332, 378, 380, 389]}, "(ζ, ζ, 0)": {"ζ = 0": [0, 0, 0, 104, 104, 241, 325, 327, 375, 383, 389, 426], "ζ = 1/8*": [46, 47, 74, 121, 134, 234, 326, 327, 359, 375, 388, 423], "ζ = 1/4": [78, 80, 109, 143, 195, 229, 323, 328, 343, 360, 381, 413], "ζ = 3/8*": [85, 90, 104, 137, 241, 246, 322, 336, 353, 365, 371, 396], "ζ = 1/2": [80, 91, 91, 130, 257, 257, 323, 356, 356, 361, 367, 389]}, "(0, 0, ζ)": {"ζ = 0": [0, 0, 0, 104, 104, 242, 325, 325, 375, 389, 389, 418], "ζ = 1/8*": [23, 23, 41, 106, 106, 238, 324, 324, 374, 388, 388, 419], "ζ = 1/4*": [43, 43, 79, 109, 109, 225, 323, 323, 373, 386, 386, 421], "ζ = 3/8*": [59, 59, 109, 110, 110, 210, 323, 323, 372, 383, 383, 423], "ζ = 1/2": [65, 65, 110, 110, 121, 202, 323, 323, 372, 381, 381, 424]}}, "density_of_states": {"bin_width_cm-1": 25, "percent_of_modes": [0, 1, 6, 12, 10, 4, 2, 2, 4, 7, 1, 0, 4, 18, 11, 14, 3]}, "mean_frequency_cm-1": 248, "mean_frequency_by_element_cm-1": {"Al": 292, "Sb": 129, "P": 278}, "debye_temperature_of_the_mean_frequency_K": 475, "widest_gap_cm-1": 49, "branch_groups": [{"branches": 6, "range_cm-1": [0, 270], "kinetic_energy_percent": {"Sb": 45, "Al": 30, "P": 25}}, {"branches": 6, "range_cm-1": [319, 426], "kinetic_energy_percent": {"Al": 70, "P": 25}}], "zero_point_energy_meV_per_atom": 46.1, "vibrational_free_energy_meV_per_atom": {"50 K": 46, "100 K": 43, "200 K": 29, "298 K": 6, "600 K": -104, "1000 K": -309}, "vibrational_entropy_J_per_K_mol_atoms": {"50 K": 2.6, "100 K": 8.0, "200 K": 18.4, "298 K": 26.5, "600 K": 42.6, "1000 K": 55.1}, "isochoric_heat_capacity_J_per_K_mol_atoms": {"50 K": 5.1, "100 K": 11.0, "200 K": 18.7, "298 K": 21.7, "600 K": 24.1, "1000 K": 24.6}, "isochoric_specific_heat_at_298_K_J_per_g_K": 0.42, "mean_on_site_force_constant_N_per_m": {"Al": 152, "Sb": 172, "P": 163}, "rms_displacement_along_one_axis_at_298_K_Å": {"Al": 0.095, "Sb": 0.09, "P": 0.089}, "rms_displacement_along_one_axis_at_0_K_Å": {"Al": 0.053, "Sb": 0.038, "P": 0.05}, "rms_displacement_by_axis_at_298_K_Å": {"Al": {"c": 0.095, "perpendicular to c": 0.095}, "Sb": {"c": 0.088, "perpendicular to c": 0.092}, "P": {"c": 0.09, "perpendicular to c": 0.088}}}, "structure": {"cell": {"a": 4.101, "c": 5.823}, "sites": [["Al", "2g", 0, 0.5, 0.2778], ["Sb", "1a", 0, 0, 0], ["P", "1c", 0.5, 0.5, 0.5]], "relaxed_in": "r²SCAN+rVV10", "starting_structure": "a calculated one from the Alexandria database"}, "ground_state": {"method": "r²SCAN+rVV10", "program": "dft", "energy_above_hull_meV_per_atom": 75, "magnetic_order": "none"}, "notes_on_the_results": {"notes": ["The zone's boundary is listed only where a wave doubles the cell. The softest mode there has 85% of its kinetic energy on Sb and 15% on Al, and moves the atoms mostly perpendicular to c. Sb moves furthest."]}, "run_times": {"this_property": ["r²SCAN+rVV10 single point, 7 runs (4 atoms, 512 k-points): 11 to 21 s each on 4 vCPUs (AMD EPYC), summing to 2.2 min.", "r²SCAN+rVV10 single point, 37 runs: from 9 s (8 atoms, 256 k-points) to 27 s (16 atoms, 128 k-points) on 16 vCPUs (AMD EPYC), summing to 11 min.", "r²SCAN DFPT permittivity and Born charges with their ground state (4 atoms, 216 k-points, 1,000-point k-mesh for the density and further k-points of its own for the field's response): 81 s on 4 vCPUs (AMD EPYC).", "phonopy, phonon spectrum and thermal properties from given force constants (4 atoms): 2 s on 4 vCPUs (AMD EPYC).", "phonopy, phonon density of states from given force constants (4 atoms): 2 s on 4 vCPUs (AMD EPYC).", "phonopy, phonon dispersion from given force constants (4 atoms): 1 s on 4 vCPUs (AMD EPYC).", "Together these used 3.2 vCPU-hours."]}}